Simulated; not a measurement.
{"formula": "Ni4AuN", "space_group": "C2/c", "property": "plasma frequency and Fermi velocity", "method": {"name": "r²SCAN", "program": "The DFT code and BoltzTraP2 26.3.1", "known_error": "In our tests on 28 metals, its plasma frequencies missed the measured ones by 13% in the median and were mostly too high, most of all in the magnets Fe and FeSn, at 1.7 and 2.6 times the measured."}, "notes": ["BoltzTraP2 interpolated the bands from 3644 irreducible k-points. The sums over the Fermi surface are at 300 K, without spin–orbit coupling. The plasma frequency is Drude's, unscreened. All electrons are taken to have one mean free path λ, which isn't calculated. Correlations that make electrons heavier are left out."], "structure": {"cell": {"a": 11.583, "b": 4.663, "c": 5.138, "beta": 106.37}, "sites": [["Ni", "8f", 0.0995, 0.0875, 0.9367], ["Ni", "8f", 0.2052, 0.418, 0.6569], ["Au", "4e", 0, 0.3917, 0.25], ["N", "4c", 0.25, 0.25, 0]], "relaxed_in": "r²SCAN", "starting_structure": "a calculated one from the Alexandria database"}, "values": {"plasma_frequency_eV": 2.79, "rms_fermi_velocity_1e5_m_per_s": 2.2, "resistivity_times_mean_free_path_1e-16_ohm_m2": 14.7, "lowest_plasma_frequency_eV": 2.4, "highest_plasma_frequency_eV": 3.06, "resistivity_times_mean_free_path_along_best_axis_1e-16_ohm_m2": 12.5, "resistivity_times_mean_free_path_along_worst_axis_1e-16_ohm_m2": 19.1}, "ground_state": {"method": "r²SCAN", "program": "dft", "energy_above_hull_meV_per_atom": 87, "magnetic_order": "none"}, "notes_on_the_results": {"notes": ["The plasma frequency is 3.06 eV along b, 2.87 at 8° from the normal to the bc plane and 2.40 at 8° from c, with a root mean square of 2.79. On their own k-mesh, these sums have 0.68 states per eV and atom at the Fermi level.", "The resistivity times λ is 12.5 × 10⁻¹⁶ Ω m² along b, 14.0 at 8° from a and 19.1 at 8° from the normal to the ab plane, with a harmonic mean of 14.7."]}, "run_times": {"this_property": ["r²SCAN single point with band energies, 11 runs (12 atoms, 360 k-points): from 13 s (bands at 573 k-points) to 61 s (bands at 320 k-points) on 16 vCPUs, summing to 6.1 min.", "BoltzTraP2, band interpolation and Boltzmann transport, 3 runs (12 atoms, 8 bands): from 4 s (152 irreducible k-points) to 7 s (1,146 irreducible k-points) on 4 vCPUs (AMD EPYC), summing to 15 s.", "BoltzTraP2, band interpolation and Boltzmann transport (12 atoms, 8 bands, 3,644 irreducible k-points): 28 s on 32 vCPUs (AMD EPYC).", "Together these used 1.9 vCPU-hours."]}}